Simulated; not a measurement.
{"formula": "Ba2CrTaS6", "space_group": "R-3m", "property": "altermagnetism and spin splitting", "method": {"name": "r²SCAN", "program": "dft", "known_error": "Its classing of a given order agreed with a second analysis for all 137 antiferromagnets in our tests, so it is as sure as the calculated order and structure."}, "notes": ["These values belong to the calculated collinear order, which may well not be the real one, and another order would have others.", "The values leave out spin–orbit coupling.", "The remaining notes are on the crystal's structure and ground state.", "r²SCAN can choose the wrong magnetic order, or give one to a crystal that really has none."], "caution": "The crystal's structure or ground state is in some doubt; see the notes after the results.", "structure": {"cell": {"a": 6.83, "c": 34.289}, "sites": [["Ba", "6c", 0, 0, 0.1204], ["Ba", "6c", 0, 0, 0.2938], ["Cr", "6c", 0, 0, 0.4146], ["Ta", "3a", 0, 0, 0], ["Ta", "3b", 0, 0, 0.5], ["S", "18h", 0.1628, 0.8372, 0.4564], ["S", "18h", 0.1666, 0.8334, 0.6256]], "relaxed_in": "r²SCAN", "starting_structure": "a calculated one from the Alexandria database"}, "values": {"is_altermagnet": false, "largest_spin_moment_within_a_sphere_μB": 2.62}, "ground_state": {"method": "r²SCAN", "program": "dft", "energy_above_hull_meV_per_atom": 29, "magnetic_order": "antiferromagnetic"}, "notes_on_the_results": {"notes": ["In the calculated order, spins are opposed in all of the Cr–Cr pairs at 5.86 Å and in 2/3 at 6.83 Å. The real crystal's pattern can be another.", "It isn't an altermagnet, since a translation takes one spin's atoms to the other's, which makes the two spins' bands the same at every k-point. None of the orders that were searched is one.", "The remaining notes are on the crystal's structure and ground state.", "Without a U, the gap in r²SCAN of a compound with moments on an open d shell can be several times too narrow."]}}